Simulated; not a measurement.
{"formula": "Ag2SnGeS4", "space_group": "Pmn2_1", "property": "lattice thermal conductivity", "of": {"temperature_K": 600}, "method": {"name": "the phonons' Boltzmann equation with three-phonon, four-phonon and isotope scattering, and wave-like tunnelling between branches, on forces from r²SCAN", "program": "The DFT code, phono3py 4.13 and FourPhonon 1.3, with our own scripts for the force constants", "known_error": "In our tests near 300 K, some in PBEsol, crystals that were too anharmonic for this method or had imaginary modes came out at 0.3 to 4 times the measured value."}, "notes": ["The crystal is taken as perfectly ordered, and any mixing of its elements on one kind of site, as in a solid solution, would usually lower the conductivity, and greatly if their masses differ widely.", "Wavevectors q are in the reciprocal axes of the conventional cell.", "The values leave out spin–orbit coupling.", "The remaining notes are on the crystal's structure and ground state.", "r²SCAN puts Cu's and Ag's filled d levels too high, so such a compound's gap is typically 0.6 to 1.1 eV too narrow, and can close."], "caution": "Some of these results are doubtful; see the notes after them.", "values": {"conductivity_W_per_m_K": null}, "structure": {"cell": {"a": 9.177, "b": 6.549, "c": 6.229}, "sites": [["Ag", "4b", 0.2464, 0.2007, 0], ["Sn", "2a", 0, 0.7357, 0.0324], ["Ge", "2a", 0, 0.3385, 0.4964], ["S", "2a", 0, 0.347, 0.1324], ["S", "2a", 0, 0.663, 0.6123], ["S", "4b", 0.2037, 0.1863, 0.5945]], "relaxed_in": "r²SCAN", "starting_structure": "a calculated one from the Alexandria database"}, "ground_state": {"method": "r²SCAN", "program": "dft", "energy_above_hull_meV_per_atom": 11, "magnetic_order": "none"}, "notes_on_the_results": {"notes": ["The conductivity isn't settled, since in displacements as large as thermal motion's at 600 K the cubic forces are 32.6% of the harmonic ones, and we trust force constants of the lattice at rest only up to 30%. The fitted force constants give no imaginary phonon.", "Its phonons' widths are on average 14.0% of their frequencies, where we trust this perturbation theory only up to 8%. The solution itself came to 0.48 W/(m K), as a mean over directions. That and the figures below may be far off, and count as no values. In our tests, crystals that were too anharmonic mostly came out at 0.4 to 0.9 times their measured conductivities, but CuI at 4 times. The force constants were fitted to the forces in 86 randomly displaced supercells, with Born charges found by perturbation theory with r²SCAN.", "By direction, the solution came to 0.56 W/(m K) along a, 0.38 along b and 0.51 along c.", "The heat capacity is 1.74 MJ/(m³ K). In displacements as large as classical thermal motion's, the cubic forces are 33% of the harmonic ones. The strongest bonds set that figure, which says little of a loosely held atom. Over all the modes, most of which carry little heat, the phonons' widths are on average 14.0% of their frequencies. Four-phonon collisions make 31% of the scattering of those that carry the heat.", "Half of the heat is carried by phonons below 22 cm⁻¹, and nine tenths below 85, in a spectrum that reaches 407 and whose widest gap runs from 269 to 338. Half is carried by free paths of over 17 nm, in modes that hold 0.27% of the heat capacity. Half is carried by phonons that are faster than 1.7 km/s, and half by those that live longer than 7.6 ps. These medians follow whichever modes still carry the heat, so more scattering can raise them.", "By frequency, in steps of 25 cm⁻¹ from zero, the shares of the heat are 64, 20, 5, 2, 1, 2, 0, 0 and 1%, with 5% above 225. By branch, counted from the lowest at each wavevector, the first 6 carry 25, 35, 20, 2, 1 and 1%, and the other 42 together 17%.", "These are the 8 modes with the largest shares of the heat on this mesh of 405 wavevectors, each with its number of equivalent wavevectors, its frequency, speed and lifetime, and their joint share: branch 3 at q = (0, 1/9, 0), ×2, 20 cm⁻¹, 3.3 km/s, 19 ps, 6.3%; branch 2 at q = (1/5, 0, 0), ×2, 15 cm⁻¹, 1.9 km/s, 36 ps, 5.7%; branch 3 at q = (0, 0, 1/9), ×2, 23 cm⁻¹, 3.5 km/s, 13 ps, 5.3%; branch 2 at q = (0, 0, 1/9), ×2, 10 cm⁻¹, 1.7 km/s, 49 ps, 4.5%; branch 2 at q = (1/5, 1/9, 1/9), ×8, 20 cm⁻¹, 1.8 km/s, 9.8 ps, 3.6%; branch 3 at q = (0, 1/9, 1/9), ×4, 24 cm⁻¹, 2.8 km/s, 7.6 ps, 3.5%; branch 2 at q = (0, 1/9, 1/9), ×4, 17 cm⁻¹, 2.1 km/s, 14 ps, 3.3%; branch 1 at q = (1/5, 1/9, 0), ×4, 16 cm⁻¹, 1.7 km/s, 16 ps, 3.1%. The modes nearest Γ also stand for the longer waves that the mesh misses, so their shares, and those of the lowest frequencies, depend on the mesh. The four-phonon rates are sampled at random, so the lifetime and share of a mode that is scattered mostly that way can be far off.", "It would be 28% higher without four-phonon scattering, the same with one isotope of each element, and the same by relaxation times. Tunnelling between modes gives 43% of it, or 0.21 W/(m K), which is left out of the shares of the heat above. Our own correction for the longest sound waves, which phono3py's mesh samples poorly, gives 11% of the conductivity. In grains of 100 nm, whose walls scatter every phonon, it is 0.43 W/(m K), or 90% as much. That includes 0.21 W/(m K) of tunnelling, which was calculated again with the walls' scattering added to the modes' widths. Of the heat in those grains, tunnelling aside, half is carried below 23 cm⁻¹ and nine tenths below 126, and the lowest three branches carry 75%. With tunnelling, the conductivity within such a grain is 0.51 W/(m K) along a, 0.34 along b and 0.45 along c. Tunnelling isn't calculated again for the mean values without four-phonon scattering and with one isotope of each element, but is held at 0.21 W/(m K).", "By the fitted force constants, the lowest optical mode at Γ is 35 cm⁻¹, with 86% of its kinetic energy on Ag and 14% on S; and the lowest mode of the waves that double the cell, at q = (0, 1/2, 0), is 24 cm⁻¹, moving the atoms mostly along c, with 38% of its kinetic energy on Ag, 30% on Sn, 21% on S and 11% on Ge. Under 40 cm⁻¹ the fit can be off by tens of cm⁻¹, and can hide a weak instability. A mode can be low because its atoms are heavy, so these shares needn't show which atom is held most loosely.", "At 600 K its phonons are strongly damped. Heat then also shifts their frequencies, which is left out, and can change the value by a third or more.", "A separate calculation of its harmonic spectrum, by frozen waves, found no imaginary mode at its own wavevectors."]}, "run_times": {"this_property": ["Drawing of randomly displaced supercells: 2 s on 4 vCPUs (Intel Xeon).", "r²SCAN single point, 90 runs: from 12 s (48 atoms, 2×2×2 k-mesh) to 55 s (80 atoms, 12 k-points) on 16 vCPUs (AMD EPYC), summing to 48 min.", "r²SCAN DFPT permittivity and Born charges with their ground state (16 atoms, 36 k-points, 567-point k-mesh for the density and further k-points of its own for the field's response): 4.0 min on 16 vCPUs (AMD EPYC).", "phono3py and FourPhonon, phonon Boltzmann transport with three-phonon scattering and randomly sampled four-phonon processes, after a fit of force constants to given forces (16 atoms, 405 three-phonon q-points): 4.7 min on 16 vCPUs (AMD EPYC).", "Together these used 15 vCPU-hours."]}}